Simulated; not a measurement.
{"formula": "K3Sb", "space_group": "Fm-3m", "property": "lattice thermal conductivity", "of": {"temperature_K": 600}, "method": {"name": "the phonons' Boltzmann equation by relaxation times, with three-phonon and isotope scattering, and wave-like tunnelling between branches, on forces from r²SCAN+rVV10", "program": "The DFT code and phono3py 4.13, with our own scripts for the force constants", "known_error": "In our tests near 300 K, some in PBEsol, crystals that were too anharmonic for this method or had imaginary modes came out at 0.3 to 4 times the measured value."}, "notes": ["An element's sites are numbered in the order in which the structure lists them.", "The values leave out spin–orbit coupling.", "The remaining notes are on the crystal's structure and ground state.", "The gap in r²SCAN+rVV10 is typically 20 to 30% too narrow, by our tests.", "With spin–orbit coupling a gap in r²SCAN+rVV10 is usually too narrow, so it needn't be nearer the real one than the gap without."], "caution": "Some of these results are doubtful; see the notes after them.", "values": {"conductivity_W_per_m_K": null}, "structure": {"cell": {"a": 8.382}, "sites": [["K", "4a", 0, 0, 0], ["K", "8c", 0.25, 0.25, 0.25], ["Sb", "4b", 0.5, 0.5, 0.5]], "relaxed_in": "r²SCAN+rVV10", "starting_structure": "a measured one from the Crystallography Open Database"}, "ground_state": {"method": "r²SCAN+rVV10", "program": "dft", "energy_above_hull_meV_per_atom": 0, "magnetic_order": "none"}, "notes_on_the_results": {"notes": ["The conductivity isn't settled, since the fitted force constants give imaginary phonons, among them one of 12i cm⁻¹ at X (in the Brillouin zone of Fm-3m), moving the atoms mostly across the wavevector, with 77% of its kinetic energy on K (55% on K1 and 21% on K2) and 23% on Sb, so the crystal may be unstable at 0 K in this method, though the error from the fit or the k-points can be as large in a soft mode.", "With the imaginary modes simply left out, phono3py gives 0.33 W/(m K) at 600 K, as a mean over directions. That is by relaxation times and tunnelling, and without four-phonon scattering. It may be far off, and counts as no value. In our test in DFT, five real crystals with modes of up to 110i cm⁻¹ came out at 0.3 to 1.9 times their measured conductivities.", "Its harmonic spectrum, by frozen waves, leaves it unsettled whether any mode is imaginary. The lowest came out at 9i cm⁻¹ at X."]}, "run_times": {"this_property": ["Drawing of randomly displaced supercells: 1 s on 4 vCPUs (Intel Xeon).", "r²SCAN+rVV10 single point, 38 runs: from 10 s (32 atoms, 6 k-points) to 34 s (32 atoms, 24 k-points) on 16 vCPUs (AMD EPYC), summing to 9.2 min.", "r²SCAN+rVV10 single point, 38 runs: from 10 s (16 atoms, 2×2×2 k-mesh) to 31 s (24 atoms, 2×2×2 k-mesh) on 4 vCPUs (AMD EPYC), summing to 11 min.", "r²SCAN DFPT permittivity and Born charges with their ground state (4 atoms, 6×6×6 k-mesh, further k-points of its own for the field's response): 18 s on 4 vCPUs (AMD EPYC).", "phono3py, harmonic phonons, after a fit of force constants to given forces (4 atoms, 3,375 q-points): 8 s on 16 vCPUs (AMD EPYC).", "phono3py, phonon Boltzmann transport by relaxation times with three-phonon scattering, after a fit of force constants to given forces (4 atoms, 3,375 q-points): 70 s on 16 vCPUs (AMD EPYC).", "Together these used 3.6 vCPU-hours."]}}